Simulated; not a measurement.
{"formula": "YRuB2", "space_group": "Pnma", "property": "plasma frequency and Fermi velocity", "method": {"name": "r²SCAN", "program": "The DFT code and BoltzTraP2 26.3.1", "known_error": "In our tests on 28 metals, its plasma frequencies missed the measured ones by 13% in the median and were mostly too high, most of all in the magnets Fe and FeSn, at 1.7 and 2.6 times the measured."}, "notes": ["BoltzTraP2 interpolated the bands from 180 irreducible k-points. The sums over the Fermi surface are at 300 K, without spin–orbit coupling. The plasma frequency is Drude's, unscreened. All electrons are taken to have one mean free path λ, which isn't calculated. Correlations that make electrons heavier are left out."], "values": {"plasma_frequency_eV": 2.07, "rms_fermi_velocity_1e5_m_per_s": 1.77, "resistivity_times_mean_free_path_1e-16_ohm_m2": 22.4, "lowest_plasma_frequency_eV": 2.02, "highest_plasma_frequency_eV": 2.18, "resistivity_times_mean_free_path_along_best_axis_1e-16_ohm_m2": 20.2, "resistivity_times_mean_free_path_along_worst_axis_1e-16_ohm_m2": 25.2}, "structure": {"cell": {"a": 5.9, "b": 5.308, "c": 6.353}, "sites": [["Y", "4c", 0.0106, 0.25, 0.1635], ["Ru", "4c", 0.1814, 0.25, 0.682], ["B", "8d", 0.1304, 0.5847, 0.4608]], "relaxed_in": "r²SCAN", "starting_structure": "a calculated one from the Materials Project"}, "ground_state": {"method": "r²SCAN", "program": "dft", "energy_above_hull_meV_per_atom": 2, "magnetic_order": "none"}, "notes_on_the_results": {"notes": ["The plasma frequency is 2.18 eV along b, 2.02 along c and 2.02 along a, with a root mean square of 2.07.", "The resistivity times λ is 20.2 × 10⁻¹⁶ Ω m² along b, 22.5 along a and 25.2 along c, with a harmonic mean of 22.4."]}, "run_times": {"this_property": ["r²SCAN single point with band energies, 3 runs (16 atoms, 240 k-points): from 8 s (bands at 80 k-points) to 23 s (bands at 320 k-points) on 16 vCPUs, summing to 45 s.", "BoltzTraP2, band interpolation and Boltzmann transport, 2 runs (16 atoms, 5 bands): 3 s (80 irreducible k-points) and 3 s (180 irreducible k-points) on 4 vCPUs (AMD EPYC).", "Together these used 12 vCPU-minutes."]}}